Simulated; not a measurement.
{"formula": "TaRuS4", "space_group": "Pmn2_1", "property": "electric field gradients and quadrupole couplings", "method": {"name": "r²SCAN+rVV10", "program": "dft", "known_error": "In our tests on 74 crystals, none a known magnet or with a U, 83 quadrupole couplings lay typically 10% from the measured ones, but small ones can be far off, and in four salts with nearly degenerate d orbitals Fe's Mössbauer splittings were mostly 1.6 to 3 times too large."}, "notes": ["The gradients are for atoms at rest. Vzz is the tensor's principal value of largest size. A coupling is the size of eQVzz/h, for the isotope's tabulated quadrupole moment Q (Stone, IAEA, INDC(NDS)-0833, 2021). A site's number counts its element's sites in the structure's order.", "Spin–orbit coupling is left out, which can move the gradients at and beside Ta. In our tests it moved some heavy elements' by next to nothing, and Bi's in Bi₂Se₃ by over half.", "The gradients are those of the magnetic state, whose order, uneven filling of the orbitals or slight distortion can give a site a gradient or an asymmetry that the structure's symmetry forbids. Where it makes a site's atoms differ, the largest is given. An NQR line leaves out the hyperfine field of that order, which would split it.", "The remaining notes are on the crystal's structure and ground state.", "The magnetic orders were compared without spin–orbit coupling, which is strong on Ru, and can change which is lowest.", "r²SCAN+rVV10 can give a metal moments that are too large, or that the real one lacks, and can choose the wrong order."], "caution": "The crystal's structure or ground state is in some doubt; see the notes after the results.", "structure": {"cell": {"a": 3.359, "b": 11.455, "c": 11.801}, "sites": [["Ru", "2a", 0, 0.0408, 0], ["Ru", "2a", 0, 0.2394, 0.4883], ["Ta", "2a", 0, 0.5533, 0.9942], ["Ta", "2a", 0, 0.7519, 0.4947], ["S", "2a", 0, 0.0562, 0.3901], ["S", "2a", 0, 0.1913, 0.8578], ["S", "2a", 0, 0.356, 0.1079], ["S", "2a", 0, 0.3894, 0.6309], ["S", "2a", 0, 0.5544, 0.3822], ["S", "2a", 0, 0.7006, 0.8554], ["S", "2a", 0, 0.858, 0.0983], ["S", "2a", 0, 0.8997, 0.6334]], "relaxed_in": "r²SCAN+rVV10", "starting_structure": "a guess, made by putting other elements into another crystal's structure, and relaxing or resizing it with learned potentials"}, "values": {"sites": {"Ru1": {"Vzz_1e21_V_per_m2": -8.66, "asymmetry": 0.42, "isotope": "101Ru", "quadrupole_coupling_size_MHz": 96.3, "highest_NQR_line_MHz": 28.0}, "Ru2": {"Vzz_1e21_V_per_m2": -8.46, "asymmetry": 0.45, "isotope": "101Ru", "quadrupole_coupling_size_MHz": 94.1, "highest_NQR_line_MHz": 27.2}, "Ta1": {"Vzz_1e21_V_per_m2": -14.1, "asymmetry": 0.32, "isotope": "181Ta", "quadrupole_coupling_size_MHz": 1077, "highest_NQR_line_MHz": 228}, "Ta2": {"Vzz_1e21_V_per_m2": -14.3, "asymmetry": 0.28, "isotope": "181Ta", "quadrupole_coupling_size_MHz": 1093, "highest_NQR_line_MHz": 232}, "S1": {"Vzz_1e21_V_per_m2": -3.8, "asymmetry": 0.23, "Vzz_axis": "at 50° to its shortest bond (to Ru)", "isotope": "33S", "quadrupole_coupling_size_MHz": 6.37, "highest_NQR_line_MHz": 3.21}, "S2": {"Vzz_1e21_V_per_m2": 7.42, "asymmetry": 0.01, "Vzz_axis": "at 20° to its shortest bond (to Ru)", "isotope": "33S", "quadrupole_coupling_size_MHz": 12.4, "highest_NQR_line_MHz": 6.22}, "S3": {"Vzz_1e21_V_per_m2": -1.73, "asymmetry": 0.54, "Vzz_axis": "along c", "isotope": "33S", "quadrupole_coupling_size_MHz": 2.9, "highest_NQR_line_MHz": 1.52}, "S4": {"Vzz_1e21_V_per_m2": 7.38, "asymmetry": 0.02, "Vzz_axis": "at 20° to its shortest bond (to Ru)", "isotope": "33S", "quadrupole_coupling_size_MHz": 12.4, "highest_NQR_line_MHz": 6.19}, "S5": {"Vzz_1e21_V_per_m2": -2.12, "asymmetry": 0.57, "Vzz_axis": "along c", "isotope": "33S", "quadrupole_coupling_size_MHz": 3.56, "highest_NQR_line_MHz": 1.87}, "S6": {"Vzz_1e21_V_per_m2": -8.17, "asymmetry": 0.23, "Vzz_axis": "towards a neighbouring Ta", "isotope": "33S", "quadrupole_coupling_size_MHz": 13.7, "highest_NQR_line_MHz": 6.92}, "S7": {"Vzz_1e21_V_per_m2": -4.41, "asymmetry": 0.22, "Vzz_axis": "at 54° to its shortest bond (to Ru)", "isotope": "33S", "quadrupole_coupling_size_MHz": 7.4, "highest_NQR_line_MHz": 3.73}, "S8": {"Vzz_1e21_V_per_m2": -7.56, "asymmetry": 0.27, "Vzz_axis": "towards a neighbouring Ta", "isotope": "33S", "quadrupole_coupling_size_MHz": 12.7, "highest_NQR_line_MHz": 6.42}}}, "ground_state": {"method": "r²SCAN+rVV10", "program": "dft", "energy_above_hull_meV_per_atom": 85, "magnetic_order": "antiferromagnetic", "kind_of_order_is_decided_in_this_method": false}, "notes_on_the_results": {"notes": ["By Löwdin's projections, S2's p orbital along the axis of Vzz holds 1.37 electrons, and the two across it 1.51 each on average; S6's p orbital along the axis of Vzz holds 1.55 electrons, and the two across it 1.39 each on average; S8's p orbital along the axis of Vzz holds 1.54 electrons, and the two across it 1.40 each on average. These counts move charge from anions to cations, so they compare only between sites with like neighbours, and to about 0.03 electron. In our tests an imbalance of under 0.2 electron followed the gradient poorly.", "At Ru1, Ru2, Ta1 and Ta2, a coarser mesh of k-points may change the gradient by up to a quarter, or by 0.04 × 10²¹ V/m² where it is small.", "The remaining notes are on the crystal's structure and ground state.", "The magnetic order is undecided, since the lowest states are too close to rank with confidence.", "The ground state's bands, in r²SCAN+rVV10, touch or overlap only slightly, and that functional can close a real gap."]}, "run_times": {"this_property": ["r²SCAN+rVV10 single point with electric field gradients, 2 runs (24 atoms, spin-polarised): 2.3 min (180 k-points) and 4.3 min (416 k-points) on 16 vCPUs (AMD EPYC).", "r²SCAN+rVV10 single point (24 atoms, 180 k-points, spin-polarised): 2.6 min on 16 vCPUs (AMD EPYC).", "Together these used 2.5 vCPU-hours."]}}